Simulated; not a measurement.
{"what": "The passage of one Mg atom through monolayer 1H-MoTe₂ with one Te vacancy in the upper face.", "series": ["Metals through monolayer 1H-MoTe₂ with one Te vacancy in the upper face (the metal changes)", "Mg through openings in monolayer 1H-MoTe₂ (the opening changes)", "Mg through sheets with one chalcogen vacancy in the upper face (the sheet changes)"], "method": "Plane-wave PAW DFT in our DFT code, with a smooth cutoff about 450 eV, Gaussian smearing of 0.01 eV, a dipole correction and a search for lower electronic states at each minimum and top. Structures, and every value that names no other method, are from r²SCAN+rVV10 on Γ alone, at its own lattice constant. The values of HSE06+rVV10, rev-vdW-DF2, RPBE are single points at those structures, and not their own minima or saddles. HSE06's rVV10 has our DFT code's own fitted damping. RPBE has no dispersion. Each value under energies includes the change that r²SCAN+rVV10 gave on a Γ-centred 3×3 k-mesh. The periodic cell is neutral, with one guest, and the sheet free-standing, with no substrate, metal film or field. Energies are static, with no zero-point or thermal terms, and with collinear spin and no spin–orbit coupling.", "search": "The learned potential PET-MAD-S 1.6 proposed the structures: it dropped the atom on up to ten spots of each face (or of one, where they're alike) and put it at 16 random places in the sheet, all within 2.6 Å of the defect's middle, and relaxed 14 ways through, of which 3 had their minima relaxed in DFT. The minima and tops given here were then relaxed in r²SCAN+rVV10, with every atom free and the cell fixed, the tops by a climbing elastic band. The atom was also dropped into the widest channel in r²SCAN+rVV10 itself. The path is the lowest over all those hops, which may be joined through copies by symmetry. Hops that looked far lower than the highest weren't climbed. No path was tried on which the atom stays behind in place of one of the sheet's, so a lower route may exist.", "lab_check": "The barriers are unchecked, as we found no measured one for a metal's passage through a known opening. Against related measurements, mostly on supported sheets or bulk crystals, r²SCAN+rVV10 missed two of our marks. Taking a top under the free atom's energy plus 0.3 eV as passable, it gave 4 of 5 reported outcomes (3 of them inferred with DFT's help), but not the only one that was blocked, Au at bilayer silica. For K on graphene it gave a binding 46% (0.46 eV) stronger, and a height just over 7% lower, than those on graphite, against marks of 25% and 7%. It met our marks on 6 bond lengths in graphene's holes (1.2% off on average; 4 are EXAFS fits of N-doped carbon powders) and on adatoms' sites and magnetism (5 of 6 right, but not Co's site).", "known_errors": "The search can miss a lower path or minimum. A second one, with other random starts and twice the effort, moved 5 of 58 random cases' barriers by over 0.1 eV: one down by 0.4 eV (53%), and four up by 8 to 14%. Another learned potential led DFT to a barrier over 0.1 eV lower in 2 of 27 (by 4 to 5%), and to such a deeper minimum in 1 of 28 (by 7% of its binding). Cells about twice as large moved 10 barriers by 0.05 eV on average (1.5% of their mean, but 45% of the smallest), and their binding energies by up to 7%, though the cases that depend most on the k-mesh weren't among them. In 4 cases VASP, on the same structures, differed by up to 0.02 eV in the barrier (at most 8%) and up to 0.13 eV in the binding energy (29% of that one).", "definitions": "A minimum counts if the guest has pulled none of the sheet's atoms from its place and lies within 3.4 Å of the defect's axis, or else only where no other was found. A landing is the lowest such one that an atom dropped from that side relaxed into, which can lie within the sheet, or at which the proposed paths stopped at over 2.3 Å from the middle on that side, if the way from there has the same top. A barrier is the path's top over that landing, so it leaves out the energy to get away again afterwards. The binding energy is the free atom's and the empty sheet's, less that of the deepest minimum that counts, which needn't lie on the path. A height is over the sheet's middle plane, as that lies about the atom. The solid metal is hcp Mg.", "empty_sheet": {"cell": "Mo21Te41", "unstrained_lattice_constant_A": 3.54, "faces_are_alike": false, "widest_straight_channel_radius_to_the_nuclei_A": 1.93, "cell_moment_muB": {"r²SCAN+rVV10": 0.0, "HSE06+rVV10": 0.0, "rev-vdW-DF2": 0.0, "RPBE": 0.0}, "highest_filled_and_lowest_empty_level_from_the_upper_vacuum_eV": {"r²SCAN+rVV10": [-5.1, -4.12], "HSE06+rVV10": [-5.35, -3.97]}, "about": "This is the lowest form that was found from starts near the plain cut. One whose atoms have hopped to other sites could be lower.", "largest_move_as_the_opening_relaxed_A": 0.22}, "free_atom_moment_muB": {"r²SCAN+rVV10": 0.0, "HSE06+rVV10": 0.0, "rev-vdW-DF2": 0.0, "RPBE": 0.0}, "outcome": "In r²SCAN+rVV10 the cell's moment is 2 μB at the upper landing and 0 at the top, so the barrier assumes that the spin changes freely on the way.", "energies": {"barrier_from_above_eV": {"r²SCAN+rVV10": 3.1, "HSE06+rVV10": 3.34, "rev-vdW-DF2": 2.97, "RPBE": 2.96}, "barrier_from_below_eV": {"r²SCAN+rVV10": 1.36, "HSE06+rVV10": 1.41, "rev-vdW-DF2": 1.36, "RPBE": 1.36}, "binding_energy_eV": {"r²SCAN+rVV10": 2.35, "HSE06+rVV10": 2.68, "rev-vdW-DF2": 1.76, "RPBE": 1.48}, "top_over_the_free_atom_eV": {"r²SCAN+rVV10": 0.75, "HSE06+rVV10": 0.66, "rev-vdW-DF2": 1.21, "RPBE": 1.48}, "deepest_minimum_over_the_solid_metal_eV": {"r²SCAN+rVV10": -0.54}, "top_over_the_solid_metal_eV": {"r²SCAN+rVV10": 2.56}, "deepest_minimum_over_an_adatom_on_the_perfect_sheet_eV": {"r²SCAN+rVV10": -2.01, "HSE06+rVV10": -2.3, "rev-vdW-DF2": -1.48, "RPBE": -1.48}, "top_over_an_adatom_on_the_perfect_sheet_eV": {"r²SCAN+rVV10": 1.1, "HSE06+rVV10": 1.04, "rev-vdW-DF2": 1.49, "RPBE": 1.49}}, "agreement": {"barrier_from_above": "The 4 functionals span 0.38 eV (12% of r²SCAN+rVV10's value), and agree on the sign.", "binding_energy": "The 4 functionals span 1.20 eV (51% of r²SCAN+rVV10's value), and agree on the sign.", "top_over_the_free_atom": "The 4 functionals span 0.82 eV (109% of r²SCAN+rVV10's value), and agree on the sign."}, "rates": {"about": "log₁₀ of the passages a second of an atom at the upper landing, by Arrhenius's law with an assumed, and not calculated, attempt frequency of 10¹³ per second. It leaves out getting away on the far side, and the atom's leaving by easier ways.", "at_100_C": {"r²SCAN+rVV10": -28.9, "HSE06+rVV10": -32.1, "rev-vdW-DF2": -27.1, "RPBE": -27.0, "spread_in_decades": 5.1}, "at_400_C": {"r²SCAN+rVV10": -10.2, "HSE06+rVV10": -12.0, "rev-vdW-DF2": -9.2, "RPBE": -9.2, "spread_in_decades": 2.8}}, "landing_from_above": {"height_A": 1.9, "nearest_neighbours_A": {"Mo": [2.8, 2.81, 2.81]}, "guest_hirshfeld_moment_muB": 0.09, "guest_bader_charge_e": 1.41, "largest_move_of_a_sheet_atom_A": 0.18, "cell_moment_muB": {"r²SCAN+rVV10": 2.0, "HSE06+rVV10": 2.0, "rev-vdW-DF2": 2.0, "RPBE": 2.0}, "highest_filled_and_lowest_empty_level_from_the_upper_vacuum_eV": {"r²SCAN+rVV10": [-4.82, -3.95], "HSE06+rVV10": [-5.15, -3.82]}}, "landing_from_below": {"height_A": -3.78, "nearest_neighbours_A": {"Te": [2.9, 2.9, 2.92]}, "guest_hirshfeld_moment_muB": 0.65, "guest_bader_charge_e": 0.97, "largest_move_of_a_sheet_atom_A": 0.15, "cell_moment_muB": {"r²SCAN+rVV10": 0.0, "HSE06+rVV10": 0.0, "rev-vdW-DF2": 0.0, "RPBE": 0.0}, "highest_filled_and_lowest_empty_level_from_the_upper_vacuum_eV": {"r²SCAN+rVV10": [-4.77, -4.11], "HSE06+rVV10": [-5.09, -4.09]}}, "top_of_the_path": {"height_A": -1.72, "nearest_neighbours_A": {"Te": [2.48, 2.56], "Mo": [2.67, 3.03]}, "guest_hirshfeld_moment_muB": 0.03, "guest_bader_charge_e": 1.57, "sheet_bonds_opened": ["Mo–Te from 2.71 to 4.62 Å"], "largest_move_of_a_sheet_atom_A": 1.16, "cell_moment_muB": {"r²SCAN+rVV10": 0.0, "HSE06+rVV10": 0.0, "rev-vdW-DF2": 0.0, "RPBE": 0.0}, "highest_filled_and_lowest_empty_level_from_the_upper_vacuum_eV": {"r²SCAN+rVV10": [-4.89, -4.48], "HSE06+rVV10": [-5.18, -4.36]}, "energy_of_bending_the_sheet_alone_eV": 3.52}, "path": {"about": "From above to below, in r²SCAN+rVV10, without the finer mesh. Energies count from the landing from above, and the images' include the smearing's entropy.", "steps": [{"minimum_eV": 0.0, "height_A": 1.9, "nearest_neighbours_A": {"Mo": [2.8, 2.81, 2.81]}}, {"hop": "climbed", "top_eV": 1.88, "images_height_A": [1.9, 1.99, 1.96, 1.82, 1.59], "images_eV": [0.0, 0.57, 1.88, 1.69, 1.51], "images_cell_moment_muB": [2.0, 0.0, 2.0, 0.0, 0.0]}, {"minimum_eV": 1.51, "height_A": 1.59, "nearest_neighbours_A": {"Te": [2.7, 2.96], "Mo": [2.76, 2.87]}}, {"hop": "climbed", "top_eV": 2.81, "images_height_A": [1.59, 1.14, 0.69, 0.08, -0.05, -0.22, -0.55, -0.56, -0.6], "images_eV": [1.51, 1.65, 1.97, 2.23, 2.26, 2.17, 2.54, 2.81, 2.28], "images_cell_moment_muB": [0.0, 0.0, 0.0, 0.0, 0.0, 0.0, 0.0, 0.0, 0.0], "its_dips_relaxed": [{"minimum_eV": 2.08, "height_A": -0.1, "nearest_neighbours_A": {"Te": [2.63, 2.66, 2.81, 2.86], "Mo": [2.68, 2.81, 3.03]}}]}, {"minimum_eV": 2.28, "height_A": -0.6, "nearest_neighbours_A": {"Te": [2.63, 2.67, 2.78, 2.88, 2.9], "Mo": [2.84, 2.92, 2.93]}}, {"hop": "climbed", "top_eV": 2.81, "images_height_A": [-0.6, -0.59, -0.56, -0.54, -0.52, -0.29, -0.25, -0.1], "images_eV": [2.28, 2.48, 2.81, 2.68, 2.6, 2.14, 2.11, 2.08], "images_cell_moment_muB": [0.0, 0.0, 0.0, 0.0, 0.0, 2.0, 2.0, 2.0]}, {"minimum_eV": 2.08, "height_A": -0.1, "nearest_neighbours_A": {"Te": [2.62, 2.66, 2.81, 2.86], "Mo": [2.68, 2.81, 3.04]}}, {"hop": "climbed", "top_eV": 3.05, "images_height_A": [-0.1, -0.59, -1.04, -1.09, -1.72, -2.7, -3.37, -4.0, -3.91], "images_eV": [2.08, 2.35, 2.47, 2.51, 3.05, 2.81, 2.0, 1.91, 1.85], "images_cell_moment_muB": [2.0, 2.0, 0.0, 0.0, 0.0, 0.0, 0.0, 0.0, 0.0]}, {"minimum_eV": 1.85, "height_A": -3.91, "nearest_neighbours_A": {"Te": [2.96, 2.96, 2.97]}}, {"hop": "climbed", "top_eV": 1.91, "images_height_A": [-3.91, -3.94, -4.01, -3.91, -3.78], "images_eV": [1.85, 1.84, 1.91, 1.83, 1.72], "images_cell_moment_muB": [0.0, 0.0, 0.0, 0.0, 0.0]}, {"minimum_eV": 1.72, "height_A": -3.78, "nearest_neighbours_A": {"Te": [2.9, 2.9, 2.92]}}], "crosses_this_far_from_the_axis_A": 2.6, "higher_paths_tops_eV": [3.11, 3.52]}, "structures": {"about": "Cartesian positions in Å, from r²SCAN+rVV10, of the guest and of 24 of the sheet's atoms about its way.", "cell": [[15.928, 3.065, 0.0], [-10.619, 12.261, 0.0], [0.0, 0.0, 18.0]], "empty": ["Mo -1.62 0.94 -0.09", "Te 0.00 0.00 -2.02", "Mo -3.53 4.06 0.01", "Te -1.71 2.95 1.76", "Te -1.78 3.03 -1.82", "Mo 3.49 -2.02 -0.03", "Mo 1.62 0.93 -0.09", "Te 3.41 0.00 1.76", "Te 3.51 0.03 -1.82", "Mo 0.00 4.03 -0.03", "Te 1.71 2.94 1.76", "Te 1.78 3.02 -1.81", "Te -5.26 -3.04 1.79", "Te -5.30 -3.06 -1.78", "Mo -1.76 -5.09 0.01", "Mo -3.49 -2.02 -0.03", "Te -1.70 -2.95 1.76", "Te -1.73 -3.06 -1.82", "Mo -5.28 1.03 0.02", "Te -3.40 0.01 1.76", "Te -3.51 0.03 -1.81", "Mo -0.01 -1.87 -0.09", "Te 1.69 -2.94 1.76", "Te 1.72 -3.06 -1.81"], "landing_from_above": ["Mg 0.00 0.00 1.82", "Mo -1.77 1.03 -0.09", "Te 0.00 0.00 -1.86", "Mo -3.51 4.08 0.01", "Te -1.72 3.00 1.79", "Te -1.78 3.09 -1.85", "Mo 3.51 -2.03 -0.02", "Mo 1.77 1.02 -0.09", "Te 3.46 -0.01 1.79", "Te 3.56 -0.01 -1.84", "Mo 0.00 4.05 -0.02", "Te 1.73 3.00 1.79", "Te 1.78 3.08 -1.84", "Te -5.29 -3.06 1.78", "Te -5.32 -3.07 -1.77", "Mo -1.78 -5.08 0.01", "Mo -3.51 -2.03 -0.02", "Te -1.74 -3.00 1.79", "Te -1.78 -3.08 -1.84", "Mo -5.29 1.00 0.01", "Te -3.46 -0.01 1.79", "Te -3.56 0.00 -1.84", "Mo 0.00 -2.05 -0.09", "Te 1.74 -3.00 1.79", "Te 1.78 -3.08 -1.84"], "landing_from_below": ["Mg -1.83 1.08 -3.89", "Mo -1.75 0.94 -0.16", "Te 0.04 0.00 -1.96", "Mo -3.56 4.08 0.00", "Te -1.72 2.94 1.71", "Te -1.77 3.11 -1.82", "Mo 3.50 -2.01 -0.02", "Mo 1.75 0.96 -0.13", "Te 3.43 0.00 1.78", "Te 3.58 0.01 -1.85", "Mo 0.03 4.07 -0.03", "Te 1.74 2.95 1.75", "Te 1.81 3.07 -1.83", "Te -5.27 -3.05 1.79", "Te -5.32 -3.09 -1.78", "Mo -1.76 -5.08 0.02", "Mo -3.51 -2.05 -0.03", "Te -1.71 -2.96 1.77", "Te -1.74 -3.08 -1.83", "Mo -5.30 1.03 0.00", "Te -3.43 0.00 1.74", "Te -3.61 -0.02 -1.85", "Mo -0.01 -1.92 -0.09", "Te 1.70 -2.94 1.77", "Te 1.75 -3.07 -1.81"], "top_of_the_path": ["Mg -2.00 -0.11 -1.96", "Mo -0.83 0.99 0.17", "Te 0.54 0.00 -2.21", "Mo -3.57 4.02 0.02", "Te -1.68 2.96 1.87", "Te -1.74 2.85 -1.65", "Mo 3.55 -2.01 0.01", "Mo 1.79 1.04 -0.05", "Te 3.48 0.01 1.83", "Te 3.71 0.04 -1.75", "Mo 0.04 4.08 0.05", "Te 1.71 2.97 1.86", "Te 1.84 3.14 -1.76", "Te -5.22 -3.00 1.70", "Te -5.48 -3.21 -1.88", "Mo -1.75 -5.05 -0.06", "Mo -3.62 -2.07 -0.30", "Te -1.78 -2.85 1.57", "Te -1.74 -3.10 -2.01", "Mo -5.47 1.04 -0.14", "Te -3.32 0.08 1.31", "Te -4.42 -0.19 -2.49", "Mo 0.00 -1.87 -0.26", "Te 1.62 -2.89 1.70", "Te 1.84 -3.09 -1.84"]}, "run_times": ["relaxation with r²SCAN+rVV10 in our DFT code (3 atoms): 9 s on 8 vCPUs (AMD EPYC).", "starting structures, relaxed by the learned potential PET-MAD-S 1.6 (62 atoms): 33 s on 4 vCPUs (AMD EPYC).", "r²SCAN+rVV10 relaxations in our DFT code, with searches for lower electronic states, 30 runs (62 to 63 atoms): 121 to 643 s each on 16 vCPUs (AMD EPYC).", "a search for resting places and paths, by the learned potential PET-MAD-S 1.6 (63 atoms): 1,433 s on 8 vCPUs (AMD EPYC).", "r²SCAN+rVV10 climbing elastic band in our DFT code, with a search for lower electronic states at its top, 8 runs (63 atoms): 721 to 2,701 s each on 16 vCPUs (AMD EPYC).", "single points in our DFT code, with searches for lower electronic states, by r²SCAN+rVV10, rev-vdW-DF2, RPBE, 5 runs (1 to 63 atoms): 26 to 973 s each on 16 vCPUs (AMD EPYC).", "HSE06+rVV10 single point in our DFT code, started from r²SCAN+rVV10's, with searches for lower electronic states, 4 runs (62 to 63 atoms): 44 to 63 s each on one H200.", "single points in our DFT code, with searches for lower electronic states, by r²SCAN+rVV10 (62 atoms): 314 s on 16 vCPUs (AMD EPYC).", "HSE06+rVV10 single point in our DFT code, started from r²SCAN+rVV10's, with searches for lower electronic states (1 atoms): 22 s on one H100.", "r²SCAN+rVV10 relaxation of the solid metal in our DFT code (2 atoms): 8 s on 8 vCPUs (AMD EPYC)."]}